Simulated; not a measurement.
{"formula": "Li3PaGe2Se6", "space_group": "C2/m", "property": "band gap", "method": {"name": "HSE06, without phonons or spin–orbit coupling, but for the values that name the coupling", "program": "dft", "known_error": "In our three tests on gaps that end in an empty f level, HSE06 without spin–orbit coupling lay 0 to 1.1 eV above the measured optical gap."}, "notes": ["The change that spin–orbit coupling makes to the gap is from HSE06 made self-consistent with it.", "Coordinates of k are in the reciprocal axes of the conventional cell.", "The remaining notes are on the crystal's structure and ground state.", "Few compounds of Pa have been made, so a missing competing phase is likelier than usual."], "structure": {"cell": {"a": 6.994, "b": 12.116, "c": 6.754, "beta": 110.15}, "sites": [["Li", "2a", 0, 0, 0], ["Li", "4g", 0, 0.3281, 0], ["Pa", "2d", 0, 0.5, 0.5], ["Ge", "4h", 0, 0.1651, 0.5], ["Se", "4i", 0.2524, 0, 0.7444], ["Se", "8j", 0.2467, 0.3362, 0.7472]], "relaxed_in": "r²SCAN", "starting_structure": "a calculated one from the Alexandria database"}, "values": {"band_gap_eV": 1.74, "gap_type": "indirect", "valence_top_at": "zone-boundary point k = (0, 1, 0)", "conduction_bottom_at": "zone-boundary point k = (0, 1, 0.5)", "least_direct_gap_eV": 1.87, "least_direct_gap_at": "zone-boundary point k = (0, 1, 0)", "band_gap_with_spin_orbit_eV": 1.63, "least_direct_gap_with_spin_orbit_eV": 1.72}, "ground_state": {"method": "r²SCAN", "program": "dft", "energy_above_hull_meV_per_atom": 32, "band_gap_eV": 1.09, "band_gap_with_spin_orbit_eV": 0.93, "magnetic_order": "none"}, "run_times": {"this_property": ["HSE06 single point with band energies, 2 runs (12 atoms, bands at 2 k-points): 76 s (20 k-points) and 2.3 min (4×4×4 k-mesh) on 16 vCPUs (Intel Xeon).", "HSE06+SOC single point with band energies (12 atoms, 20 k-points, bands at 2 k-points): 7.6 min on 16 vCPUs (Intel Xeon).", "Together these used 3.0 vCPU-hours."]}}